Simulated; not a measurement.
{"formula": "KMnHP3O10", "space_group": "P-1", "property": "refractive index and optical absorption", "method": {"name": "r²SCAN+U by independent particles, moved to HSE06's gap, without excitons, local fields, phonons or spin–orbit coupling", "program": "dft", "known_error": "We have no test on magnets, and in our tests on 54 other crystals with direct gaps over 1.2 eV, it missed the refractive index measured below the gap by 3% on average."}, "notes": ["The onsets share the error of HSE06's gap. In our tests on 44 magnetic insulators of 3d metals, HSE06 missed the measured gap, mostly an edge of absorption, by 0.7 eV on average, and was usually too wide.", "Coordinates of k are in the reciprocal axes of the conventional cell.", "The remaining notes are on the crystal's structure and ground state.", "In our tests on oxides, the gap in r²SCAN with a U missed measured ones by 0.5 eV on average, and was about as often too wide as too narrow.", "r²SCAN+U can choose the wrong magnetic order, or give one to a crystal that really has none."], "caution": "Some of these results are doubtful; see the notes after them.", "structure": {"cell": {"a": 7.184, "b": 7.314, "c": 9.189, "alpha": 71.38, "beta": 73.66, "gamma": 70.36}, "sites": [["K", "2i", 0.0719, 0.4581, 0.2411], ["Mn", "1a", 0, 0, 0], ["Mn", "1h", 0.5, 0.5, 0.5], ["H", "1b", 0, 0, 0.5], ["H", "1e", 0.5, 0.5, 0], ["P", "2i", 0.2409, 0.8837, 0.2863], ["P", "2i", 0.3359, 0.6916, 0.7962], ["P", "2i", 0.3526, 0.1042, 0.7151], ["O", "2i", 0.0969, 0.041, 0.3705], ["O", "2i", 0.1392, 0.7276, 0.9106], ["O", "2i", 0.1798, 0.1474, 0.8494], ["O", "2i", 0.1831, 0.885, 0.1402], ["O", "2i", 0.2823, 0.6725, 0.3911], ["O", "2i", 0.3324, 0.5736, 0.6876], ["O", "2i", 0.3477, 0.2661, 0.5681], ["O", "2i", 0.3604, 0.9052, 0.6786], ["O", "2i", 0.4484, 0.9478, 0.2202], ["O", "2i", 0.4776, 0.395, 0.1301]], "relaxed_in": "r²SCAN+U (U = 1.7 eV on Mn)", "starting_structure": "a calculated one from the Materials Project"}, "values": {"refractive_index_at_long_wavelengths": 1.62, "electronic_permittivity": 2.62, "refractive_index_at_589_nm": 1.65, "refractive_index_at_589_nm_by_polarisation": {"at 28° from b": 1.58, "at 48° from a": 1.65, "at 24° from c": 1.72}, "birefringence_at_long_wavelengths": 0.11, "birefringence_at_589_nm": 0.143, "abbe_number": 21, "onset_of_direct_absorption_at_1_per_μm_eV": 3.17, "onset_above_band_gap_eV": 0.05, "onset_of_direct_absorption_at_10_per_μm_eV": 6.42, "direct_absorption_at_589_nm_per_μm": 0, "efficiency_of_an_ideal_solar_cell_0.5_μm_thick_by_direct_absorption_percent": 2.9}, "ground_state": {"method": "r²SCAN+U", "program": "dft", "energy_above_hull_meV_per_atom": 0, "magnetic_order": "ferromagnetic", "kind_of_order_is_decided_in_this_method": false}, "notes_on_the_results": {"notes": ["Every transition is moved up by 1.61 eV, which makes the least direct gap 3.15 eV, as in HSE06. The band gap in HSE06 is 3.12 eV, and without phonons nothing is absorbed between the two.", "The transition across r²SCAN+U's least direct gap, at the zone-boundary point k = (0.5, 0, 0.5), is forbidden or nearly so: its Kane energy 2|p|²/m is under 0.01 eV. No transition at that point up to 3.0 eV higher has a mean Kane energy of 1 eV.", "Some polarisation reaches 1 per μm at 3.15 eV, and at 4.51 eV all of them do, a spread of 1.36 eV. The first polarisation lies at 43° from c and the last at 12° from b, 67° apart. In between, the strongest absorption falls back to 0.01 per μm, at 4.00 eV.", "Up to 10 eV, the mean ε₂, smoothed by 0.1 eV, has peaks of 0.79 at 3.5 eV, 0.55 at 5.1 eV and 0.78 at 8.0 eV.", "The mean indices, the absorption, its onsets and the efficiency are from n and k averaged over the three principal polarisations, whose permittivities are the eigenvalues of the complex tensor. The electronic permittivity is the mean of those eigenvalues in the static limit, and so needn't be the mean index squared.", "Sunlight (AM1.5G) offers 1.3 mA/cm² above the band gap of 3.12 eV, of which a film 500 nm thick on a mirror, with no reflection at its front, absorbs 1.1. With only the radiative loss of a perfect absorber with that gap, a film's efficiency would be 2.9%. That is as uncertain as the absorption near the edge.", "The shift exceeds the gap that it corrects, so the strength of the absorption near the edge is uncertain. Where that absorption is strong, the index is uncertain too, even at long wavelengths. In a magnet one shift for all transitions is crude, and those within an ion's own shell, which colour many such crystals, are missing.", "The remaining notes are on the crystal's structure and ground state.", "The magnetic order is undecided, since the lowest states are too close to rank with confidence."]}, "run_times": {"this_property": ["HSE06 single point with band energies (32 atoms, 3×3×3 k-mesh, bands at 10 k-points, spin-polarised): 58 s on 32 vCPUs (Intel Xeon).", "r²SCAN+U single point with independent-particle optics (32 atoms, 96 k-points, 48-point k-mesh for the optics, 207 bands, k·p interpolation between the k-points, spin-polarised): 1.8 min on 16 vCPUs (AMD EPYC).", "r²SCAN+U single point with independent-particle optics (32 atoms, 96 k-points, 1 k-point for the optics, 55 empty bands, spin-polarised): 96 s on 16 vCPUs (AMD EPYC).", "Together these used 86 vCPU-minutes."]}}